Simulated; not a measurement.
{"formula": "Ti4AuPN2", "space_group": "P-6m2", "property": "relaxed structure and formation energy", "method": {"name": "r²SCAN", "program": "dft", "known_error": "On compounds other than oxides and halides in our tests, it missed measured formation enthalpies by 0.06 eV per atom and volumes by 1.6% on average. Its competing phases and elements may have used any of our builds. Put on one zero, their energies agreed within 0.13 meV per atom in nine of ten, but about one magnetic run in fifty ended in another state."}, "notes": ["A learned potential took the relaxation's first steps, and DFT finished it. No distortion of lower symmetry was looked for, except any that an order of spins or orbitals brings, so the crystal may be unstable against one.", "The values with spin–orbit coupling rest on a further run, with no atom moved. All the others leave it out.", "The hull is built from a list of measured and predicted phases of these elements, in the same method. Most of those were relaxed by a learned potential and then loosely by DFT, which in a few left the potential's cell as it was.", "In our tests the cohesive energies of 22 transition metals missed by 0.4 eV per atom on average, and a compound carries its elements' errors in proportion.", "The states at the Fermi level are averaged over about 0.1 eV.", "A label such as Ti1 counts that element's sites, in the structure's order.", "Our list of phases has no other structure of this formula, so none was compared."], "values": {"formation_energy_eV_per_atom": -1.388, "energy_above_hull_meV_per_atom": 81, "cohesive_energy_eV_per_atom": 5.78, "band_gap_eV": 0.0, "states_at_fermi_level_per_eV_per_atom": 0.29, "unenhanced_sommerfeld_coefficient_mJ_per_K2_per_mol_of_atoms": 0.69, "density_g_per_cm3": 7.29, "volume_Å3_per_atom": 12.74, "magnetic_order": "none", "formation_energy_with_spin_orbit_eV_per_atom": -1.396, "band_gap_with_spin_orbit_eV": 0.0, "states_at_fermi_level_with_spin_orbit_per_eV_per_atom": 0.29, "dimensions_of_bonding": 3, "is_polar": false, "nearest_neighbours_Å": {"Ti–N": 2.08, "Ti–P": 2.47, "Ti–Au": 2.84}, "neighbours": {"Ti1": "3 N at 2.14 Å, 3 P at 2.47 Å and 10 Ti (3 at 2.88, 6 at 3.08 and 1 at 3.43 Å) [TiN₃P₃ octahedron, angles 77 to 95°]", "Ti2": "3 N at 2.08 Å, 3 Au at 2.84 Å and 9 Ti (3 at 2.88 and 6 at 3.08 Å)", "Au": "6 Ti at 2.84 Å and 6 Au at 3.08 Å [anticuboctahedron]", "P": "6 Ti at 2.47 Å", "N": "6 Ti (3 at 2.08 and 3 at 2.14 Å)"}, "lowest_mixture_of_other_formulas": [{"formula": "TiN", "space_group": "Fm-3m", "share_of_atoms": 0.375, "formation_energy_eV_per_atom": -1.943, "structure_is_from": "the Materials Project"}, {"formula": "Ti3PN", "space_group": "Cmcm", "share_of_atoms": 0.312, "formation_energy_eV_per_atom": -1.547, "structure_is_from": "Alexandria"}, {"formula": "TiAu2", "space_group": "Cmcm", "share_of_atoms": 0.188, "formation_energy_eV_per_atom": -0.489, "structure_is_from": "our own calculations"}, {"formula": "TiP", "space_group": "P6_3/mmc", "share_of_atoms": 0.125, "formation_energy_eV_per_atom": -1.314, "structure_is_from": "the Materials Project"}], "energy_above_that_mixture_meV_per_atom": 81}, "structure": {"cell": {"a": 3.085, "c": 12.367}, "sites": [["Ti", "2g", 0, 0, 0.3613], ["Ti", "2h", "1/3", "2/3", 0.1787], ["Au", "1a", 0, 0, 0], ["P", "1d", "1/3", "2/3", 0.5], ["N", "2i", "2/3", "1/3", 0.266]], "relaxed_in": "r²SCAN", "before_relaxation": {"source": "a calculated one from the Open Quantum Materials Database", "space_group": "P-6m2", "cell": {"a": 3.082, "c": 12.463}, "sites": [["Ti", "2g", 0, 0, 0.3613], ["Ti", "2h", "1/3", "2/3", 0.1797], ["Au", "1a", 0, 0, 0], ["P", "1d", "1/3", "2/3", 0.5], ["N", "2i", "2/3", "1/3", 0.2664]]}}, "notes_on_the_results": {"notes": ["Through its 3 P and 3 N, Ti1 shares a face with 1 Ti, edges with 9 Ti, and corners with 9 Ti (Ti–N/P–Ti 138 to 178°). Through its 3 N, Ti2 shares edges with 3 Ti, and corners with 9 Ti (Ti–N–Ti 96 to 178°). That count leaves out Au.", "The formation energy is relative to ω-Ti (lower in r²SCAN than its usual form), fcc Au, black P (measured enthalpies usually start from red P or else from white P, which lies higher) and N₂ molecules.", "No lower state came from starting with parallel spins.", "It has no gap, as the valence and conduction bands overlap, by at least 0.55 eV.", "With spin–orbit coupling it has no gap, as the valence and conduction bands overlap by at least 0.47 eV. Without it there is none, as they overlap by at least 0.55 eV. The two overlaps come from different k-points, so a change in them needn't all be the coupling's."]}, "run_times": {"relaxation_and_ground_state": ["The learned potential PET-MAD, first guess at the structure, which DFT may not use (8 atoms): 13 s on 4 vCPUs (AMD EPYC).", "r²SCAN single point, 5 runs (8 atoms): from 14 s (432 k-points, light settings) to 27 s (1,024 k-points) on 4 vCPUs (Intel Xeon), summing to 1.8 min.", "r²SCAN relaxation (8 atoms, 432 k-points, 5 steps): 26 s on 4 vCPUs (Intel Xeon).", "r²SCAN relaxation (8 atoms, 1,024 k-points, 4 steps): 24 s on 16 vCPUs (Intel Xeon).", "r²SCAN single point with band energies, 3 runs (8 atoms, 676 k-points): from 23 s (bands at 6 k-points) to 38 s (bands at 204 k-points) on 4 vCPUs (Intel Xeon), summing to 89 s.", "r²SCAN single point with band energies (8 atoms, 676 k-points, bands at 561 k-points): 31 s on 16 vCPUs (Intel Xeon).", "r²SCAN single point with density of states (8 atoms, 300 k-points, 2,400-point k-mesh for the density of states): 30 s on 4 vCPUs (Intel Xeon).", "r²SCAN+SOC single point with density of states (8 atoms, 300 k-points, 2,400-point k-mesh for the density of states): 37 s on 16 vCPUs (Intel Xeon).", "r²SCAN+SOC single point with band energies (8 atoms, 300 k-points, bands at 8 k-points): 42 s on 4 vCPUs (Intel Xeon).", "Together these used 45 vCPU-minutes."]}}